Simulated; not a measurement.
{"formula": "Hf3Mn2Ga4", "space_group": "C2/m", "property": "altermagnetism and spin splitting", "method": {"name": "r²SCAN", "program": "dft", "known_error": "Its classing of a given order agreed with a second analysis for all 137 antiferromagnets in our tests, so it is as sure as the calculated order and structure."}, "notes": ["These values belong to the calculated collinear order, which may well not be the real one, and another order would have others.", "The values leave out spin–orbit coupling.", "The remaining notes are on the crystal's structure and ground state.", "r²SCAN can give a metal moments that are too large, or that the real one lacks, and can choose the wrong order."], "caution": "The crystal's structure or ground state is in some doubt; see the notes after the results.", "values": {"is_altermagnet": false, "largest_spin_moment_within_a_sphere_μB": 3.36}, "structure": {"cell": {"a": 9.872, "b": 4.35, "c": 8.131, "beta": 119.14}, "sites": [["Hf", "2a", 0, 0, 0], ["Hf", "4i", 0.3388, 0, 0.3271], ["Mn", "4i", 0.3812, 0, 0.7158], ["Ga", "4i", 0.0735, 0, 0.4016], ["Ga", "4i", 0.2965, 0, 0.958]], "relaxed_in": "r²SCAN", "starting_structure": "a calculated one from the Alexandria database"}, "ground_state": {"method": "r²SCAN", "program": "dft", "energy_above_hull_meV_per_atom": 48, "magnetic_order": "antiferromagnetic"}, "notes_on_the_results": {"notes": ["In the calculated order, spins are opposed in half of the Mn–Mn pairs at 3.86 Å and in none at 4.04 Å. The real crystal's pattern can be another.", "It isn't an altermagnet, since a translation takes one spin's atoms to the other's, which makes the two spins' bands the same at every k-point. None of the orders that were searched is one.", "The remaining notes are on the crystal's structure and ground state.", "In its magnetic order, a distortion shifts atoms by up to 0.01 Å, which is averaged out in the structure that is given."]}}